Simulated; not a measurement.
{"material": "amorphous SiO₂/largely crystalline HfO₂ with an oxide layer of 50% Ge and 50% Rb, at 3.6×10¹⁴ cations/cm²", "family": "thinner and thicker dipole layers between amorphous silica and largely crystalline hafnia", "design": {"dopant": "Rb", "codopant": "Ge", "share": 50, "cations": 4}, "added_cations_1e14_per_cm2": {"Ge": 1.81, "Rb": 1.81}, "method": "Learned potentials made this structure. NEP89 quenched the two films, and PET-MAD relaxed them, and then, with every mass set to 25 u, melted the middle of the stack at 5000 K, held it at 3200 K for 4.5 ps, cooled it to 1400 K in 9 ps and then to 100 K, and relaxed it. r²SCAN at 500 eV (PAW, Γ point, dipole correction) then relaxed it for up to 12 steps, towards 0.12 eV/Å. Atoms tagged 0 stayed where the potentials put them, and those tagged 2 moved as one body. The undoped stacks' and crystalline oxides' values were calculated beforehand in the DFT code, with the same PAW files. A threshold shift is the vacuum step of a blank, which is the same stack with a layer of HfO₂, less this stack's. The blank's layer has as many cations as this one. What HSE06 adds to the blank is taken from a blank with eight. No cell was tested for whether bonds still join the silica to the hafnia.", "check_against_measurements": "At this dose the method failed its check. With La, Al and Y, mean shifts from the blank were 0.165 V off, where predicting no shift gives 0.166, though the three came out in the measured order. From the stack with no layer, which wasn't the check's zero, they were 0.05 V off. The measured values were interpolated or scaled from other doses, and the other elements and quantities are unchecked at this one. No measured shift was compared for Ge. No measured shift was compared for Rb.", "limits": "There is no silicon channel, gate metal or fixed charge, and the layer was put at the interface by hand. The potentials have no explicit long-range electrostatics. PET-MAD's energies favour large dipoles more than r²SCAN's do, so it probably exaggerates differences between layers. The slab's free faces can set its gap. The melt's height is fixed by an assumed volume for each oxide, which the added thickness mostly repeats.", "note": "This is one small glass. Its step scatters from glass to glass by 0.6 to 1.2 V, depending on the layer, so only the mean of many is a prediction. A state's shares are as the DFT code divides it among the atoms, and another division would give other shares.", "zero_of_the_shifts": "The blank only adds HfO₂ to HfO₂, which should shift nothing, yet its vacuum step lies 0.21 ± 0.05 V from that of the stack with no layer, for an unknown cause. So the zero of these shifts is unsure by about that much, and those from the blank were mostly more negative than the measured ones.", "threshold_shift_of_all_cells_V": {"mean": -0.811, "standard_error": 0.086, "cells": 125, "mean_from_the_stack_with_no_layer": -0.596}, "r2SCAN": {"vacuum_step_hafnia_less_silica_eV": -0.635, "slab_gap_eV": 4.198, "highest_filled_state_shares": {"O": 0.95, "Si": 0.0, "Hf": 0.05, "Rb": 0.0, "Ge": 0.0}, "lowest_empty_state_shares": {"O": 0.62, "Si": 0.09, "Hf": 0.12, "Rb": 0.05, "Ge": 0.12}, "threshold_shift_V": -1.032, "largest_force_left_eV_per_angstrom": 0.093, "dopants": {"Ge": {"effective_coordination_number": 3.9, "oxygen_bond_angstrom": 1.756, "share_of_its_oxygens_on_Si": 0.38, "share_of_its_oxygens_on_Hf": 0.62}, "Rb": {"effective_coordination_number": 4.86, "oxygen_bond_angstrom": 3.018, "share_of_its_oxygens_on_Si": 0.33, "share_of_its_oxygens_on_Hf": 0.75}}, "Si_O_Si_bridges": 44, "oxygens_on_one_Si": 8, "O_O_bonds": 0}, "structure_from_the_learned_potentials": {"cell_angstrom": [10.5, 10.5, 28.0], "elements": "O O O Si O O Si O O Si Si Si O O Si Si O Si O Si O Si Si Si O O Si O Si O O O Si Si O O Si O O Si O O Si O O O O O O O O O O Si O Si Si O O Si O O O O O O O O Si O O O O O O O Hf Hf Hf Hf Hf Hf O Hf O Hf O O O O Hf O Hf O O O Hf O O Hf O O O O O O Hf Hf O O O O Hf Hf O O O O O O O O O O Hf O O O O O Hf Hf Hf Hf O Hf O Hf O O O O O Hf O O Rb O O Ge Rb O Ge", "tags": "100100001000001110111101111100100010100001000010111100110001100001110101211222212111111212221122221122111111212121212111212221212211222212121221111111111", "positions_angstrom": [[1.548, 10.119, 12.617], [1.394, 6.51, 7.437], [8.62, 4.161, 5.18], [0.553, 6.476, 11.007], [8.257, 10.079, 8.72], [5.277, 7.773, 5.652], [3.845, 8.242, 6.22], [9.301, 0.424, 6.618], [5.05, 8.329, 10.152], [4.896, 7.31, 8.93], [1.675, 0.043, 8.806], [8.517, 4.153, 8.308], [9.757, 8.275, 7.351], [2.667, 0.768, 7.769], [8.356, 10.281, 10.332], [7.13, 2.417, 11.062], [5.773, 2.13, 11.944], [6.628, 7.547, 6.506], [4.299, 5.966, 9.654], [2.815, 0.183, 11.758], [4.078, 2.037, 9.913], [6.769, 9.197, 16.047], [4.367, 3.67, 6.223], [5.57, 9.109, 11.458], [9.834, 9.713, 10.781], [9.838, 5.577, 11.618], [8.312, 5.118, 11.261], [0.804, 7.782, 11.93], [2.022, 5.938, 6.055], [6.277, 7.185, 8.073], [5.858, 8.327, 12.833], [3.202, 4.806, 6.088], [3.911, 0.792, 6.758], [8.727, 9.536, 7.269], [6.516, 2.688, 9.558], [3.847, 7.892, 7.824], [0.195, 9.273, 12.105], [3.892, 2.138, 5.8], [4.679, 3.568, 7.812], [0.535, 7.675, 8.158], [0.061, 2.708, 6.349], [7.914, 3.637, 11.773], [7.195, 4.681, 5.85], [7.486, 8.92, 6.438], [1.434, 8.998, 8.402], [0.747, 5.16, 5.338], [9.657, 9.342, 13.283], [3.81, 9.864, 5.977], [0.086, 7.002, 9.558], [8.271, 1.297, 10.892], [7.005, 9.689, 11.009], [3.093, 1.715, 12.269], [7.202, 4.192, 7.388], [10.064, 4.243, 6.0], [7.187, 6.119, 11.875], [3.61, 5.573, 11.085], [5.148, 2.332, 8.741], [7.341, 6.294, 5.789], [0.371, 0.977, 8.604], [4.263, 2.503, 11.45], [2.251, 0.064, 10.277], [2.702, 7.331, 5.465], [9.688, 4.899, 7.451], [8.979, 2.593, 8.425], [5.714, 4.137, 5.372], [1.989, 5.706, 10.988], [3.963, 4.062, 11.514], [8.262, 5.003, 9.646], [9.943, 1.676, 7.473], [5.598, 8.246, 16.695], [5.21, 1.019, 7.754], [4.283, 10.028, 11.876], [9.973, 0.835, 22.82], [9.734, 9.821, 19.076], [7.728, 1.693, 17.55], [1.224, 3.228, 20.804], [2.976, 4.645, 21.285], [1.223, 1.983, 22.392], [8.229, 7.227, 22.395], [9.438, 8.897, 15.154], [6.476, 4.646, 21.285], [8.247, 3.264, 18.724], [5.335, 4.07, 16.658], [8.417, 8.352, 18.733], [1.088, 5.124, 17.427], [3.302, 1.071, 17.861], [6.557, 4.274, 19.248], [8.235, 8.477, 20.812], [0.001, 7.363, 15.695], [1.225, 5.756, 21.005], [9.976, 9.892, 21.298], [1.227, 8.477, 20.812], [0.879, 3.154, 18.506], [9.854, 4.527, 19.141], [9.979, 8.524, 22.774], [2.975, 8.526, 22.768], [8.225, 1.98, 22.39], [2.973, 3.278, 22.76], [5.914, 6.021, 14.603], [9.78, 5.908, 16.816], [9.974, 3.276, 22.765], [4.724, 0.507, 21.001], [3.532, 9.915, 18.968], [3.931, 1.339, 16.032], [6.514, 9.118, 19.138], [5.15, 6.212, 18.18], [4.707, 8.236, 18.624], [6.306, 5.92, 16.587], [4.727, 5.76, 20.997], [9.616, 4.841, 14.99], [6.472, 3.277, 22.756], [2.968, 5.14, 19.3], [2.973, 9.894, 21.294], [5.923, 1.95, 16.325], [2.98, 6.083, 22.813], [10.172, 7.176, 18.525], [8.227, 0.504, 21.006], [10.327, 0.001, 15.812], [1.259, 1.244, 17.692], [2.832, 7.651, 17.95], [2.974, 0.837, 22.816], [6.208, 0.108, 15.636], [1.222, 0.505, 21.007], [4.722, 3.234, 20.802], [6.474, 9.895, 21.293], [7.392, 2.652, 14.959], [6.476, 6.084, 22.812], [5.169, 1.988, 18.222], [8.23, 3.228, 20.804], [8.227, 5.757, 21.001], [9.637, 0.702, 17.559], [4.645, 4.033, 18.587], [4.723, 1.983, 22.386], [4.728, 7.23, 22.391], [9.975, 6.082, 22.817], [9.976, 4.643, 21.29], [9.832, 1.998, 19.166], [1.226, 7.228, 22.396], [7.982, 4.52, 16.962], [6.478, 8.526, 22.765], [8.182, 9.514, 16.981], [4.726, 8.482, 20.809], [6.472, 0.837, 22.814], [1.567, 6.547, 18.842], [2.886, 2.9, 18.55], [7.955, 6.906, 17.324], [1.502, 2.07, 14.709], [9.947, 2.784, 16.712], [4.243, 6.399, 12.327], [5.901, 6.602, 12.989], [2.876, 8.069, 15.06], [7.523, 8.361, 14.903], [8.716, 3.501, 15.606]]}, "structure_after_r2SCAN": {"cell_angstrom": [10.5, 10.5, 28.0], "elements": "O O O Si O O Si O O Si Si Si O O Si Si O Si O Si O Si Si Si O O Si O Si O O O Si Si O O Si O O Si O O Si O O O O O O O O O O Si O Si Si O O Si O O O O O O O O Si O O O O O O O Hf Hf Hf Hf Hf Hf O Hf O Hf O O O O Hf O Hf O O O Hf O O Hf O O O O O O Hf Hf O O O O Hf Hf O O O O O O O O O O Hf O O O O O Hf Hf Hf Hf O Hf O Hf O O O O O Hf O O Rb O O Ge Rb O Ge", "tags": "100100001000001110111101111100100010100001000010111100110001100001110101211222212111111212221122221122111111212121212111212221212211222212121221111111111", "positions_angstrom": [[1.477, 10.138, 12.607], [1.394, 6.51, 7.437], [8.62, 4.161, 5.18], [0.54, 6.466, 11.003], [8.257, 10.079, 8.72], [5.277, 7.773, 5.652], [3.845, 8.242, 6.22], [9.301, 0.424, 6.618], [5.013, 8.346, 10.131], [4.896, 7.31, 8.93], [1.675, 0.043, 8.806], [8.517, 4.153, 8.308], [9.757, 8.275, 7.351], [2.667, 0.768, 7.769], [8.324, 10.27, 10.34], [7.119, 2.403, 11.06], [5.759, 2.117, 11.934], [6.628, 7.547, 6.506], [4.301, 5.968, 9.657], [2.772, 0.17, 11.774], [4.073, 2.027, 9.903], [6.46, 9.39, 16.188], [4.367, 3.67, 6.223], [5.529, 9.111, 11.445], [9.76, 9.666, 10.856], [9.817, 5.575, 11.616], [8.284, 5.107, 11.278], [0.799, 7.764, 11.93], [2.022, 5.938, 6.055], [6.277, 7.185, 8.073], [5.889, 8.307, 12.775], [3.202, 4.806, 6.088], [3.911, 0.792, 6.758], [8.727, 9.536, 7.269], [6.517, 2.682, 9.551], [3.847, 7.892, 7.824], [0.151, 9.231, 12.166], [3.892, 2.138, 5.8], [4.679, 3.568, 7.812], [0.535, 7.675, 8.158], [0.061, 2.708, 6.349], [7.927, 3.608, 11.768], [7.195, 4.681, 5.85], [7.486, 8.92, 6.438], [1.434, 8.998, 8.402], [0.747, 5.16, 5.338], [9.669, 9.224, 13.392], [3.81, 9.864, 5.977], [0.082, 6.994, 9.551], [8.268, 1.29, 10.889], [6.937, 9.732, 10.967], [3.071, 1.704, 12.262], [7.202, 4.192, 7.388], [10.064, 4.243, 6.0], [7.143, 6.06, 11.933], [3.599, 5.564, 11.082], [5.148, 2.332, 8.741], [7.341, 6.294, 5.789], [0.371, 0.977, 8.604], [4.245, 2.487, 11.446], [2.234, 0.065, 10.279], [2.702, 7.331, 5.465], [9.688, 4.899, 7.451], [8.979, 2.593, 8.425], [5.714, 4.137, 5.372], [1.975, 5.692, 10.982], [3.956, 4.048, 11.49], [8.243, 4.994, 9.653], [9.943, 1.676, 7.473], [5.323, 8.376, 16.814], [5.21, 1.019, 7.754], [4.231, 9.997, 11.884], [9.629, 1.007, 22.969], [9.403, 10.013, 19.217], [7.405, 1.887, 17.678], [0.879, 3.4, 20.953], [2.632, 4.817, 21.434], [0.879, 2.155, 22.541], [7.885, 7.399, 22.544], [9.149, 9.064, 15.258], [6.131, 4.818, 21.433], [7.888, 3.434, 18.882], [4.95, 4.3, 16.778], [8.09, 8.546, 18.892], [0.783, 5.353, 17.584], [2.97, 1.281, 17.95], [6.206, 4.462, 19.39], [7.891, 8.649, 20.961], [-0.379, 7.562, 16.002], [0.881, 5.928, 21.154], [9.632, 10.064, 21.447], [0.883, 8.649, 20.96], [0.545, 3.335, 18.613], [9.488, 4.714, 19.236], [9.635, 8.696, 22.923], [2.631, 8.698, 22.917], [7.88, 2.152, 22.539], [2.629, 3.45, 22.909], [5.795, 6.132, 14.686], [9.406, 6.057, 17.083], [9.63, 3.448, 22.914], [4.38, 0.679, 21.15], [3.23, 10.121, 19.053], [3.593, 1.634, 16.129], [6.176, 9.307, 19.286], [4.794, 6.398, 18.317], [4.382, 8.438, 18.752], [5.981, 6.118, 16.735], [4.382, 5.932, 21.146], [9.258, 5.101, 15.172], [6.128, 3.449, 22.905], [2.624, 5.331, 19.457], [2.629, 10.066, 21.443], [5.585, 2.171, 16.448], [2.636, 6.255, 22.962], [9.811, 7.339, 18.766], [7.883, 0.676, 21.154], [9.898, 0.244, 15.869], [0.922, 1.437, 17.784], [2.488, 7.828, 18.132], [2.63, 1.009, 22.965], [5.843, 0.298, 15.854], [0.878, 0.677, 21.156], [4.378, 3.405, 20.95], [6.13, 10.066, 21.442], [7.068, 2.858, 15.08], [6.132, 6.255, 22.961], [4.84, 2.191, 18.335], [7.886, 3.4, 20.952], [7.883, 5.928, 21.15], [9.3, 0.888, 17.683], [4.296, 4.24, 18.727], [4.379, 2.155, 22.535], [4.384, 7.402, 22.54], [9.631, 6.254, 22.966], [9.632, 4.815, 21.438], [9.499, 2.189, 19.283], [0.882, 7.4, 22.545], [7.615, 4.681, 17.117], [6.133, 8.697, 22.914], [7.854, 9.675, 17.136], [4.382, 8.654, 20.958], [6.128, 1.009, 22.963], [1.225, 6.758, 19.049], [2.545, 3.082, 18.696], [7.601, 7.073, 17.521], [1.187, 1.983, 14.696], [9.633, 2.997, 16.822], [4.21, 6.377, 12.342], [5.85, 6.604, 13.037], [2.332, 6.952, 15.346], [7.224, 8.645, 14.984], [8.387, 3.716, 15.739]]}, "run_times": ["melt and quench of 2 cells with the learned potential PET-MAD, 64 runs (153 atoms): 1,929 to 5,661 s each on 4 vCPUs (AMD EPYC, Intel Xeon).", "r²SCAN relaxation, 128 runs (153 atoms): 96 to 841 s each on 16 vCPUs (AMD EPYC, Intel Xeon).", "HSE06 single point, 4 runs (153 atoms): 446 to 728 s each on 16 vCPUs (AMD EPYC, Intel Xeon)."]}